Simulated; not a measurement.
{"formula": "YMn3(BO3)4", "space_group": "R3", "property": "phonon spectrum", "method": {"name": "harmonic phonons by finite displacements in r²SCAN+U", "program": "The DFT code for the forces and phonopy 4.13 for the dynamical matrices, with our own scripts for the force constants, their interpolation and the sums", "known_error": "In our tests of r²SCAN on magnetic insulators, mostly with a U, the highest optical frequency at Γ, without any longitudinal shift, was typically 1% from the measured one and at worst 35% (17 crystals), and the entropy, which lacks the spins' part, up to 22% too low (4). Those tests had phonopy's usual interpolation, and not this one, which hasn't been tested against measurement. It's least sure for the softest sound waves, which it can make too stiff or too soft, and so for the displacements, above all in layers, chains or molecules."}, "notes": ["The force constants are from frozen waves at 4 distinct wavevectors, on a superlattice that is at least 12 Å across.", "The LO–TO splitting is from Born charges and ε∞ found by perturbation theory with PBEsol+U, on the crystal as relaxed in PBEsol+U, with a U of 3.9 eV on Mn, so the longitudinal modes and the highest frequency are less sure than the rest.", "The optical frequencies at Γ are without the shift of the longitudinal modes.", "The sums over the modes are given whether or not the crystal survives to each temperature, and leave out anharmonicity, thermal expansion and the spins' part.", "An instability between the calculated wavevectors could be missed, as could a weak one to a uniform strain.", "The Debye temperature is that of a Debye spectrum with the same mean frequency, and can lie far from the usual one, which rests on the sound waves.", "Wavevectors q are in the reciprocal axes of the conventional cell. After ≡ comes the shortest equivalent one.", "The remaining notes are on the crystal's structure and ground state.", "In our tests on oxides, the gap in r²SCAN with a U missed measured ones by 0.5 eV on average, and was about as often too wide as too narrow.", "r²SCAN+U can choose the wrong magnetic order, or give one to a crystal that really has none.", "With a U, an order of the d orbitals can distort a crystal far more than it really does."], "caution": "Some of these results are doubtful; see the notes after them.", "values": {"has_imaginary_modes": false, "highest_frequency_cm-1": 1425, "optical_frequencies_at_gamma_cm-1": [106, 106, 128, 165, 165, 168, 194, 194, 201, 207, 232, 232, 234, 257, 257, 260, 281, 281, 301, 323, 323, 335, 335, 340, 352, 352, 389, 399, 421, 421, 470, 470, 484, 580, 580, 595, 617, 617, 658, 661, 661, 687, 716, 716, 735, 952, 976, 976, 988, 1170, 1170, 1180, 1216, 1216, 1356, 1356, 1357], "highest_longitudinal_frequency_at_gamma_cm-1": 1421, "frequencies_at_zone_boundary_cm-1": {"q = (0, 0, 3/2) ≡ (0, 1, 1/2)": [75, 121, 128, 128, 145, 145, 179, 179, 183, 183, 193, 232, 240, 240, 244, 250, 250, 280, 292, 292, 296, 296, 308, 328, 334, 334, 344, 362, 362, 381, 394, 394, 394, 428, 441, 441, 593, 593, 593, 633, 633, 670, 679, 679, 696, 696, 726, 732, 965, 987, 987, 989, 1166, 1166, 1186, 1270, 1270, 1349, 1349, 1377], "q = (0, 1/2, 1) ≡ (1/2, 1/2, 0)": [83, 99, 111, 127, 143, 159, 167, 180, 194, 203, 205, 216, 227, 242, 243, 246, 257, 264, 274, 276, 291, 305, 315, 324, 326, 339, 345, 361, 364, 371, 376, 403, 413, 425, 446, 471, 588, 597, 600, 620, 631, 660, 675, 679, 686, 713, 723, 737, 966, 979, 981, 990, 1166, 1171, 1213, 1214, 1279, 1332, 1351, 1425], "q = (1/2, 0, 1/2)": [87, 92, 115, 117, 132, 160, 166, 176, 186, 192, 203, 214, 221, 230, 236, 241, 245, 264, 268, 275, 288, 295, 316, 320, 330, 341, 344, 355, 370, 375, 392, 406, 425, 445, 471, 475, 585, 594, 598, 608, 629, 657, 661, 682, 700, 709, 723, 739, 957, 978, 983, 986, 1171, 1175, 1198, 1216, 1258, 1340, 1365, 1395]}, "dispersion_cm-1": {"(ζ, 0, 0)": {"ζ = 0": [0, 0, 0, 106, 114, 128, 165, 165, 168, 194, 196, 201, 207, 232, 233, 234, 257, 258, 260, 281, 288, 301, 323, 327, 335, 336, 340, 352, 369, 389, 399, 421, 430, 470, 484, 508, 580, 581, 595, 617, 617, 658, 661, 663, 687, 716, 718, 735, 952, 976, 976, 988, 1170, 1180, 1200, 1216, 1251, 1356, 1357, 1421], "ζ = 3/4*": [83, 100, 115, 129, 150, 154, 167, 174, 196, 204, 212, 224, 232, 235, 244, 246, 256, 265, 271, 278, 290, 301, 309, 317, 324, 336, 350, 356, 358, 369, 388, 401, 408, 437, 457, 465, 584, 592, 597, 621, 635, 668, 671, 680, 687, 715, 720, 739, 963, 980, 984, 987, 1162, 1180, 1194, 1236, 1266, 1333, 1370, 1407], "ζ = 3/2": [83, 99, 111, 127, 143, 159, 167, 180, 194, 203, 205, 216, 227, 242, 243, 246, 257, 264, 274, 276, 291, 305, 315, 324, 326, 339, 345, 361, 364, 371, 376, 403, 413, 425, 446, 471, 588, 597, 600, 620, 631, 660, 675, 679, 686, 713, 723, 737, 966, 979, 981, 990, 1166, 1171, 1213, 1214, 1279, 1332, 1351, 1425]}, "(ζ, ζ, 0)": {"ζ = 0": [0, 0, 0, 106, 114, 128, 165, 165, 168, 194, 196, 201, 207, 232, 233, 234, 257, 258, 260, 281, 288, 301, 323, 327, 335, 336, 340, 352, 369, 389, 399, 421, 430, 470, 484, 508, 580, 581, 595, 617, 617, 658, 661, 663, 687, 716, 718, 735, 952, 976, 976, 988, 1170, 1180, 1200, 1216, 1251, 1356, 1357, 1421], "ζ = 1/3*": [67, 82, 119, 125, 138, 148, 169, 182, 191, 201, 205, 215, 224, 232, 236, 248, 259, 259, 271, 288, 294, 300, 308, 317, 324, 334, 344, 357, 364, 373, 383, 397, 425, 446, 462, 473, 588, 595, 599, 618, 626, 659, 671, 675, 687, 714, 722, 736, 961, 978, 983, 988, 1170, 1173, 1208, 1214, 1272, 1338, 1354, 1423], "ζ = 1/2": [83, 99, 111, 127, 143, 159, 167, 180, 194, 203, 205, 216, 227, 242, 243, 246, 257, 264, 274, 276, 291, 305, 315, 324, 326, 339, 345, 361, 364, 371, 376, 403, 413, 425, 446, 471, 588, 597, 600, 620, 631, 660, 675, 679, 686, 713, 723, 737, 966, 979, 981, 990, 1166, 1171, 1213, 1214, 1279, 1332, 1351, 1425]}, "(0, 0, ζ)": {"ζ = 0": [0, 0, 0, 106, 106, 130, 165, 165, 173, 194, 194, 201, 208, 232, 232, 237, 257, 257, 271, 281, 281, 315, 323, 323, 335, 335, 348, 352, 352, 389, 421, 421, 431, 470, 470, 493, 580, 580, 595, 617, 617, 661, 661, 661, 712, 716, 716, 749, 952, 976, 976, 989, 1170, 1170, 1198, 1216, 1216, 1356, 1356, 1357], "ζ = 3/4*": [90, 103, 118, 139, 152, 153, 179, 180, 198, 203, 208, 211, 226, 232, 232, 248, 250, 256, 268, 273, 277, 298, 309, 312, 324, 343, 344, 359, 360, 366, 399, 413, 415, 447, 464, 464, 576, 591, 592, 621, 633, 670, 671, 675, 693, 716, 720, 747, 961, 977, 982, 985, 1160, 1187, 1192, 1229, 1250, 1335, 1379, 1392], "ζ = 3/2": [75, 121, 128, 128, 145, 145, 179, 179, 183, 183, 193, 232, 240, 240, 244, 250, 250, 280, 292, 292, 296, 296, 308, 328, 334, 334, 344, 362, 362, 381, 394, 394, 394, 428, 441, 441, 593, 593, 593, 633, 633, 670, 679, 679, 696, 696, 726, 732, 965, 987, 987, 989, 1166, 1166, 1186, 1270, 1270, 1349, 1349, 1377]}}, "density_of_states": {"bin_width_cm-1": 100, "percent_of_modes": [3, 13, 20, 16, 8, 5, 10, 5, 0, 7, 0, 5, 4, 4, 1]}, "mean_frequency_cm-1": 528, "mean_frequency_by_element_cm-1": {"Y": 172, "Mn": 278, "B": 887, "O": 501}, "debye_temperature_of_the_mean_frequency_K": 1014, "widest_gap_cm-1": 201, "branch_groups": [{"branches": 36, "range_cm-1": [0, 508], "kinetic_energy_percent": {"O": 61, "Mn": 24}}, {"branches": 3, "range_cm-1": [573, 600], "kinetic_energy_percent": {"O": 84, "B": 13}}, {"branches": 2, "range_cm-1": [608, 638], "kinetic_energy_percent": {"O": 85, "B": 13}}, {"branches": 7, "range_cm-1": [657, 751], "kinetic_energy_percent": {"O": 55, "B": 43}}, {"branches": 1, "range_cm-1": [952, 966], "kinetic_energy_percent": {"O": 98}}, {"branches": 3, "range_cm-1": [976, 990], "kinetic_energy_percent": {"O": 99}}, {"branches": 5, "range_cm-1": [1157, 1279], "kinetic_energy_percent": {"B": 72, "O": 28}}, {"branches": 3, "range_cm-1": [1332, 1425], "kinetic_energy_percent": {"B": 73, "O": 27}}], "zero_point_energy_meV_per_atom": 98.3, "vibrational_free_energy_meV_per_atom": {"50 K": 98, "100 K": 97, "200 K": 91, "298 K": 79, "600 K": 12, "1000 K": -128}, "vibrational_entropy_J_per_K_mol_atoms": {"50 K": 0.6, "100 K": 2.9, "200 K": 9.0, "298 K": 14.5, "600 K": 27.6, "1000 K": 39.0}, "isochoric_heat_capacity_J_per_K_mol_atoms": {"50 K": 1.6, "100 K": 5.7, "200 K": 12.0, "298 K": 15.7, "600 K": 21.1, "1000 K": 23.3}, "isochoric_specific_heat_at_298_K_J_per_g_K": 0.644, "mean_on_site_force_constant_N_per_m": {"Y": 198, "Mn": 308, "B": 604, "O": 331}, "rms_displacement_along_one_axis_at_298_K_Å": {"Y": 0.072, "Mn": 0.065, "B": 0.074, "O": 0.086}, "rms_displacement_along_one_axis_at_0_K_Å": {"Y": 0.037, "Mn": 0.038, "B": 0.052, "O": 0.057}, "rms_displacement_by_axis_at_298_K_Å": {"Y": {"c": 0.071, "perpendicular to c": 0.073}, "Mn": {"c": 0.067, "perpendicular to c": 0.064}, "B": {"c": 0.085, "perpendicular to c": 0.068}, "O": {"c": 0.099, "perpendicular to c": 0.078}}}, "structure": {"cell": {"a": 9.433, "c": 7.718}, "sites": [["Y", "3a", 0, 0, 0], ["Mn", "9b", 0.0015, 0.552, 0.0212], ["B", "3a", 0, 0, 0.521], ["B", "9b", 0.1184, 0.337, 0.8593], ["O", "9b", 0.0177, 0.1956, 0.1882], ["O", "9b", 0.0223, 0.602, 0.5684], ["O", "9b", 0.1402, 0.4508, 0.4869], ["O", "9b", 0.1465, 0.1452, 0.5224]], "relaxed_in": "r²SCAN+U (U = 1.7 eV on Mn)", "starting_structure": "a guess, made by putting other elements into a known structure and scaling its cell"}, "ground_state": {"method": "r²SCAN+U", "program": "dft", "energy_above_hull_meV_per_atom": 28, "magnetic_order": "ferromagnetic"}, "notes_on_the_results": {"notes": ["For the interpolation, each force constant, apart from the dipoles' part, which is summed by Ewald's method, is shared among its pair's periodic images, with weights that fall as the seventh power of their distance, and the shares are then adjusted to meet Born and Huang's conditions of rotational invariance and zero stress. That leaves the modes at the superlattice's own wavevectors as they were calculated.", "The zone's boundary is listed only where a wave doubles the cell. The softest mode there has 72% of its kinetic energy on O and 20% on B. B moves furthest.", "The forces are those of its calculated ferromagnetic order at 0 K.", "Its d or f orbitals are ordered, and how its modes split depends on which of their states the search found.", "The dispersion's lines are in the reciprocal axes of the conventional cell, and run from Γ up to the wave that doubles the primitive cell. A point with * is interpolated, which is least sure for the lowest branches, and can make a real mode imaginary, or an imaginary one real. At ζ = 0 the longitudinal modes have their shift for that direction.", "The remaining notes are on the crystal's structure and ground state.", "The crystal's relaxation began in space group R32 with 20 atoms in the primitive cell, and didn't keep that symmetry."]}, "run_times": {"this_property": ["r²SCAN+U single point, 181 runs (spin-polarised): from 27 s (20 atoms, 288 k-points) to 2.8 min (40 atoms, 144 k-points) on 16 vCPUs, summing to 4.7 h.", "PBEsol+U single point, 4 runs (20 atoms, spin-polarised): from 7 s (3×3×3 k-mesh, light settings) to 16 s (54 k-points) on 4 vCPUs, summing to 48 s.", "PBEsol+U single point (20 atoms, 6×6×6 k-mesh, spin-polarised): 16 s on 16 vCPUs (AMD EPYC).", "PBEsol+U search for the lowest filling of the orbitals, 2 runs (20 atoms, 3×3×3 k-mesh, spin-polarised, light settings): 7 to 9 s each on 4 vCPUs.", "PBEsol+U relaxation (20 atoms, 100 k-points, spin-polarised, 6 steps): 18 s on 16 vCPUs (AMD EPYC).", "PBEsol+U single point with band energies, 3 runs (20 atoms, 6×6×6 k-mesh, spin-polarised): from 18 s (bands at 30 k-points) to 34 s (bands at 137 k-points) on 16 vCPUs (AMD EPYC), summing to 72 s.", "PBEsol+U DFPT permittivity and Born charges with their ground state (20 atoms, 5×5×5 k-mesh, further k-points of its own for the field's response, spin-polarised): 58 s on 16 vCPUs (AMD EPYC).", "phonopy, phonon spectrum and thermal properties from given force constants (20 atoms): 5 s on 4 vCPUs (AMD EPYC).", "phonopy, phonon spectrum and thermal properties from given force constants (20 atoms): 44 s on 1 vCPU (Intel Xeon).", "phonopy, phonon density of states from given force constants (20 atoms): 16 s on 1 vCPU (Intel Xeon).", "phonopy, phonon dispersion from given force constants (20 atoms): 1 s on 1 vCPU (Intel Xeon).", "Together these used 76 vCPU-hours."]}}